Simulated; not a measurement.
{"step": "Zn(C2H5)(acac)* → Zn(acac)* + C2H5*", "abbreviations": {"acac": "acetylacetonate, C5H7O2"}, "face": "Ru(0001)", "about": "Part of a network of reactions for the thermal atomic layer deposition of Ru on itself. The slab was cut from the crystal at rev-vdW-DF2's lattice (a = 2.711, c = 4.276 Å), and is 6.4 Å thick, with its lowest 50% of atoms held. In rev-vdW-DF2's tests of this slab with Cl, CO and an adatom, a finer k-mesh than the energies' moved an energy of adsorption by up to 0.01 eV (0.5%), a wider cell (where the site was the same) by 0.01 eV (0.6%), and more held layers by 0.07 eV (3.3%), where the percentages are of those energies' mean size.", "method": "Plane-wave PAW DFT in our DFT code. rev-vdW-DF2 made the structures and vibrations, from starts that learned potentials proposed, and r²SCAN+rVV10, optB88-vdW and RPBE are single points on those structures. optB88-vdW is close kin to rev-vdW-DF2, so their agreement shows little, and RPBE has no dispersion, so it binds large fragments too weakly. A star marks what is adsorbed. Each fragment is alone in its cell on a clean face, where a film that grows is crowded and rough. Energies are electronic, with no zero-point energy unless they say so. The slab is Ru100, with its lowest 50 atoms held, in a cell of 1.59 nm² by 25 Å, with a dipole correction. Its k-mesh is 2×2 shifted for structures and 3×3 shifted for energies, which are extrapolated from a Gaussian smearing of 0.2 eV. Each energy had a search for lower electronic states. rev-vdW-DF2's also tested for a magnet, and the other methods have spin only where it found one. Wavenumbers are with the slab held still, so by the reduced mass the stretch of a bond to one of its atoms is too low, by up to about half where that atom is much the lighter. Reactants and products are each at their lowest found, and apart, from runs that aren't among those timed here. Free molecules and solids were relaxed in rev-vdW-DF2 too, in cells and meshes of their own, and each method has one cutoff for them and the slab. Atoms count as bonded within 1.22 times the sum of their covalent radii plus 0.1 Å, and hollows of different stacking aren't told apart.", "search": "The learned potential PET-MAD began 18 scans and 40 guesses with the bonds half made, and refined the lowest, which it also tried at 24 other places. Another learned potential climbed from 32 copies of the lowest tops. DFT tried 4 of the lowest paths, and a lower one may exist. Moves between sites and conformers are taken to be faster than the step. One calculator jumped between all these structures, which is the likely cause of any warning on its trajectory's energy.", "known_errors": ["Against 15 barriers of small molecules on Ru, Rh, Ir and NiAl, derived from measurements (three are those of functionals that match molecular beams, one of them RPBE), the mean absolute error was 0.41 eV (46% of the mean size) in rev-vdW-DF2, 0.50 (55%) in r²SCAN+rVV10, 0.35 (39%) in optB88-vdW and 0.16 (18%) in RPBE. On average rev-vdW-DF2 put the 7 from the gas 0.56 eV (77%) too low, the 5 splittings on the surface 0.29 eV (31%) too low and the 3 recombinations 0.28 eV (22%) too high. In rev-vdW-DF2, 29 differences between them of over 0.2 eV (0.87 on average) were 58% off, and 86% had the right sign. So rev-vdW-DF2 missed our pass mark (0.2 eV and 25%, with differences under 50% off and 85% right in sign). RPBE met it. Trends between faces are barely tested. No measured case had a halogen, a precursor or a large ligand, or was on Mo or a silicide.", "In all 26 whole reactions that were checked against tabulated enthalpies (of metal halides, carbonyls and RuO₄), all four methods put the way from the gaseous precursor to the film too far uphill, by a mean 1.6 to 1.9 eV a molecule (47% to 57% of the mean size). Their spread doesn't show this error, and how it's shared among the steps is unknown.", "A random 162 steps were searched again on PET-MAD alone, about three times as hard and from another seed. In rev-vdW-DF2 its top was over 0.1 eV lower (about 14% of a typical barrier) in 24, and that much higher in 11. Only 10 of the lower ones were converged saddles that lead to the products, and those were at most 0.5 eV lower.", "As a test of the program alone, VASP made r²SCAN+rVV10 single points on the same structures for 1099 steps of smaller fragments without spin. Its barriers differed from our DFT code's by a mean 0.004 eV (0.6% of their mean size), and by at most 0.03."], "outcome": "The top is a saddle that was converged on DFT's forces, with a negative curvature along its mode. DFT relaxations from its two sides gave the structures before and after it. Those could stop at 0.05 eV/Å, so either may be a shelf and no true minimum.", "top_above_the_reactants_eV": {"rev-vdW-DF2": 0.29, "r²SCAN+rVV10": 0.27, "optB88-vdW": 0.28, "RPBE": 0.36, "range": "0.09 eV, 30% of their mean size (0.02 eV without RPBE)"}, "top_above_the_free_molecule_eV": {"rev-vdW-DF2": -2.31, "r²SCAN+rVV10": -2.97, "optB88-vdW": -2.18, "RPBE": 0.41, "range": "3.38 eV, 172% of their mean size (0.79 eV without RPBE)", "signs": "differ, but only by RPBE's"}, "reaction_energy_eV": {"rev-vdW-DF2": -0.3, "r²SCAN+rVV10": -0.36, "optB88-vdW": -0.17, "RPBE": 0.07, "range": "0.43 eV, 191% of their mean size (0.19 eV without RPBE)", "signs": "differ, but only by RPBE's"}, "rates": {"about": "By transition-state theory, at kT/h over the highest in free energy of the top and the two sides, with no tunnelling, diffusion or count of equivalent paths. Where two fragments meet, a constant is per site, and is to be multiplied by both coverages. The adsorbate's atoms vibrate harmonically on a rigid slab, with imaginary modes and those under 50 cm⁻¹ raised to that, which understates the entropy of what is loosely bound.", "°C": [200, 300, 400], "forward": {"rev-vdW-DF2_zero_point_change_to_the_top_eV": -0.03, "rev-vdW-DF2_prefactor_over_the_top_at_300_°C_per_s": "6.3e+12", "log10_rate_constant_per_s": {"rev-vdW-DF2": [10.0, 10.6, 10.9], "r²SCAN+rVV10": [10.2, 10.7, 11.0], "optB88-vdW": [10.1, 10.6, 10.9], "RPBE": [9.2, 9.9, 10.4], "range": [1.0, 0.8, 0.6], "range_without_RPBE": [0.2, 0.1, 0.1]}}, "backward": {"rev-vdW-DF2_zero_point_change_to_the_top_eV": 0.02, "rev-vdW-DF2_prefactor_over_the_top_at_300_°C_per_s": "3.4e+13", "log10_rate_constant_per_s": {"rev-vdW-DF2": [7.0, 8.2, 9.0], "r²SCAN+rVV10": [6.6, 7.8, 8.7], "optB88-vdW": [8.5, 9.4, 10.0], "RPBE": [10.2, 10.8, 11.3], "range": [3.6, 3.0, 2.6], "range_without_RPBE": [1.9, 1.6, 1.3]}}, "from_the_gas": {"about": "Of an ideal gas that is trapped at every collision, and then either leaves or takes this step, on 15 sites a nm².", "collisions_per_site_and_s_at_10_Pa": [5800.0, 5300.0, 4900.0], "log10_chance_per_collision": {"rev-vdW-DF2": [0.0, 0.0, 0.0], "r²SCAN+rVV10": [0.0, 0.0, 0.0], "optB88-vdW": [0.0, 0.0, 0.0], "RPBE": [-10.8, -10.1, -9.6], "range": [10.8, 10.1, 9.6], "range_without_RPBE": [0.0, 0.0, 0.0]}}}, "in_rev-vdW-DF2": {"apart": {"Zn(C2H5)(acac)*": "Zn to 3 Ru; H to 1 Ru (×2); O to 1 Ru (×2); C to 1 Ru", "Zn(acac)*": "Zn to 3 Ru; H to 1 Ru (×2); O to 1 Ru (×2); C to 1 Ru", "C2H5*": "C to 3 Ru; H to 1 Ru (×2)"}, "along_the_path": {"before": {"eV_against_the_top_on_the_structures_mesh": -0.06, "parting_Zn1–C2_Å": 2.02, "bonded": "Zn to 3 Ru; C to 1 Ru (×2); H to 1 Ru; O to 1 Ru"}, "top": {"eV_against_the_top_on_the_structures_mesh": 0.0, "parting_Zn1–C2_Å": 2.3, "bonded": "Zn to 3 Ru; C to 1 Ru (×3); H to 1 Ru; O to 1 Ru"}, "after": {"eV_against_the_top_on_the_structures_mesh": -0.3, "parting_Zn1–C2_Å": 3.0, "bonded": "Zn to 3 Ru; C to 2 Ru; H to 1 Ru (×2); C to 1 Ru (×3); O to 1 Ru"}}, "at_the_top": {"bonds_to_the_slab_Å": {"Zn1–Ru(s)": [2.5, 2.54, 2.87], "C2–Ru(s)": [2.32], "C9–Ru(s)": [2.48], "H11–Ru(s)": [1.87], "O14–Ru(s)": [2.15], "C15–Ru(s)": [2.27]}, "own_bonds_Å": {"Zn1–C2": 2.3, "C2–C5": 1.53, "C9–H11": 1.18, "C9–C13": 1.5, "Zn1–O14": 2.18, "C13–O14": 1.33, "C13–C15": 1.45, "C15–C17": 1.44, "C17–C18": 1.5, "Zn1–O22": 1.96, "C17–O22": 1.28}, "bader_charge_e": -0.26, "bader_charges_e": {"Zn1": 0.82, "C2": -0.29, "C5": 0.02, "C9": -0.06, "C13": 0.57, "O14": -1.1, "C15": -0.14, "C17": 0.8, "C18": 0.0, "O22": -1.14}, "work_function_eV": {"clean": 5.29, "with_it": 4.28}, "d_band_centre_of_the_bonded_atoms_when_clean_eV": -1.46, "largest_move_of_a_slab_atom_Å": 0.14, "wavenumbers_cm-1": "140i 49 68 72 79 88 99 119 133 154 170 185 212 231 238 244 265 302 327 359 391 419 490 493 528 588 638 781 835 866 900 928 941 974 988 995 1009 1107 1132 1149 1183 1225 1298 1336 1341 1374 1382 1385 1390 1400 1425 1428 1462 1551 2064 2624 2699 2817 2927 2930 2941 2988 3026 3030 3042 3051", "structure_Å": "Zn1 0.00 0.00 2.07; C2 -1.28 1.90 2.29; H3 -1.60 1.23 3.12; H4 -2.26 2.38 2.07; C5 -0.30 2.94 2.83; H6 0.11 3.66 2.06; H7 0.59 2.51 3.31; H8 -0.80 3.62 3.55; C9 4.30 0.97 2.53; H10 4.05 1.71 3.31; H11 4.78 1.73 1.77; H12 5.10 0.30 2.86; C13 3.04 0.25 2.16; O14 1.94 1.00 2.14; C15 2.98 -1.19 2.36; H16 3.95 -1.65 2.55; C17 1.89 -1.86 3.02; C18 2.11 -3.25 3.52; H19 1.95 -3.27 4.61; H20 3.12 -3.64 3.29; H21 1.36 -3.92 3.07; O22 0.75 -1.35 3.28; Ru(s) 1.68 1.08 0.01; Ru(s) 0.27 -1.35 -0.06; Ru(s) -1.08 1.12 0.12; Ru(s) 4.42 1.08 0.06; Ru(s) 3.00 -1.33 0.09"}}, "notes": ["Whatever has over nine atoms other than H is in a wider cell than the rest. Each energy is taken against its own cell's clean slab.", "No barrier was sought between the gas and its adsorbed state."], "run_times": ["a search for a fragment's poses with the learned potential PET-MAD (122 atoms): 1,892 s on 16 vCPUs (Intel Xeon).", "a search for a step's saddles with the learned potential PET-MAD (122 atoms): 2,348 s on 16 vCPUs (AMD EPYC).", "rev-vdW-DF2 search for a saddle and its ends in our DFT code, with the learned potential PET-MAD choosing the steps, 2 runs (122 atoms): 768 to 3,190 s each on 16 vCPUs (Intel Xeon).", "rev-vdW-DF2 relaxation of a slab in our DFT code (100 atoms): 82 s on 16 vCPUs (AMD EPYC).", "rev-vdW-DF2 single point on a slab in our DFT code, with a search for lower electronic states, 3 runs (100 to 122 atoms): 47 to 835 s each on 16 vCPUs (AMD EPYC).", "r²SCAN+rVV10 single point on a slab in our DFT code, with a search for lower electronic states, 2 runs (100 to 122 atoms): 266 to 839 s each on 16 vCPUs (AMD EPYC, Intel Xeon).", "optB88-vdW single point on a slab in our DFT code, with a search for lower electronic states, 2 runs (100 to 122 atoms): 78 to 306 s each on 16 vCPUs (AMD EPYC, Intel Xeon).", "RPBE single point on a slab in our DFT code, with a search for lower electronic states, 2 runs (100 to 122 atoms): 54 to 138 s each on 16 vCPUs (AMD EPYC).", "searches for saddles and their ends with a learned potential, and not DFT (122 atoms): 24 s on one shared H100.", "rev-vdW-DF2 force constants of an adsorbate by finite differences in our DFT code, 4 runs (122 atoms): 1,196 to 3,348 s each on 16 vCPUs (AMD EPYC, Intel Xeon)."]}